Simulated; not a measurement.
{"subject": "Segregation of Zn to the coincidence interface of Rh(111) with Ti-terminated TiN(111)", "series": ["Guests at the coincidence interface of Rh(111) with Ti-terminated TiN(111), in which the guest changes", "Zn at the interfaces of Rh (fcc), in which the other material or the faces that meet changes"], "method": "Plane-wave PAW r²SCAN, at a cutoff of 510 eV, with no spin–orbit coupling, zero-point energy or entropy. The periodic cell has 187 sites and one guest for every 1.00 nm² of the interface, 10.7 Å from its images. Its size is fixed, and its second interface, whose atoms are held, is 13.2 Å away across the Rh. The learned potential PET-MAD proposed forms at the interface from 27 starts. r²SCAN relaxed 7 of those forms, mostly the likeliest to be lowest. The perfect crystal, in a cell of 108 sites, was searched likewise. The starts had the guest both on sites and in holes, and an atom that it replaces goes to the perfect crystal. A guest beside a vacancy wasn't tried, and a large one may lie lower there. Nor was it tried on the sites of the TiN or inside that, where it may lie lower. Relaxations ran to 0.015 eV/Å, looser than the program's default, on 4 k-points with a Gaussian smearing of 0.25 eV. Each energy is a single point on 25 k-points, at a smearing of 0.15 eV, with a search for lower electronic states, extrapolated to no smearing. In those the program solves a few k-points and interpolates to the rest, which isn't its default, and the search's trials take a coarser mesh. The other cells' meshes are about as dense. The other methods are such single points on r²SCAN's lowest structures, scaled to their own volume of Rh: PBEsol (480 eV, lengths × 0.9943) and RPBE (480 eV, lengths × 1.0142). Neighbours are an element's atoms up to 1.25 times as far as its nearest. A segregation energy is a form's energy less that of the guest's lowest form in the perfect crystal, so a negative one means that the interface binds it. Whether the guest would dissolve or precipitate isn't tested.", "known_errors": "In our tests on 6 cases at interfaces, twice the area moved the lowest segregation energy by 0.04 eV on average (8% of the mean size, and at most 0.11 eV), and the change in the work of separation by 0.07 eV on average (8% of the mean size, and at most 0.18 eV). Harder searches on other potentials found a form over 0.05 eV lower, in the bulk or at the interface, in none of 20 random cases, and on the faces in 4 of 20. None of those tests had a compound wire or SiO2. ", "lab_check": "Too few measurements could be compared to pass or fail our segregation energies at interfaces. Against the only one, a loosely measured enthalpy at Al's interface with Al₂O₃, r²SCAN bound the guest too weakly, by 57% of the measured size.", "clean_interface": {"method": "r²SCAN", "surface_cells_of_wire_and_partner": [16, 13], "angle_between_their_shortest_lattice_vectors_deg": 13.9, "wire_strain_percent": 0, "partner_principal_strains_percent": [-0.4, -0.4], "wire_thickness_A": 13.2, "partner_thickness_A": 9.4, "wire_atoms_in_a_full_layer": 16, "wire_atoms_added_at_the_interface": 0, "wires_outer_layers": [{"atoms": 16, "spacing_from_the_partners_first_layer_A": 2.15}], "pairs_across_the_interface": {"Rh-N": {"shortest_A": 3.32}, "Rh-Ti": {"shortest_A": 2.34, "within_3.62_A": {"pairs_per_nm2": 54.0, "mean_A": 2.91}}}, "work_of_separation_J_m2": 5.56, "work_of_parting_one_layer_within_the_wire_J_m2": 3.4, "found_by": "learned potentials' searches over translations and the number of the wire's atoms, with the lowest forms relaxed in r²SCAN. The orientation and termination were chosen, and the interface was kept sharp."}, "in_the_perfect_crystal": [{"form": "in place of Rh", "r²SCAN": {"site_without_the_guest": {"neighbours": "12 Rh at a mean 2.69 Å", "Voronoi_volume_A3": 13.7}, "guest_to_neighbours_A": {"Rh": [2.69, 2.69, 2.69, 2.69, 2.69, 2.69, 2.69, 2.69, 2.69, 2.69, 2.69, 2.69]}, "guest_Voronoi_volume_A3": 13.7, "largest_move_of_the_host_A": 0.01, "guest_Bader_charge_e": 0.52, "guest_Hirshfeld_moment_muB": 0.0}, "PBEsol": {"guest_Hirshfeld_moment_muB": 0.0}, "RPBE": {"guest_Hirshfeld_moment_muB": 0.0}}], "at_the_interface": [{"form": "in place of Rh, 3.3 Å from the plane", "such_places_per_nm2": 3.0, "r²SCAN": {"site_without_the_guest": {"neighbours": "12 Rh at a mean 2.70 Å", "Voronoi_volume_A3": 13.9}, "guest_to_neighbours_A": {"Rh": [2.66, 2.68, 2.68, 2.69, 2.69, 2.69, 2.71, 2.71, 2.71, 2.72, 2.76, 2.78]}, "guest_Voronoi_volume_A3": 14.0, "largest_move_of_the_host_A": 0.03, "guest_Bader_charge_e": 0.49, "guest_Hirshfeld_moment_muB": 0.0, "segregation_energy_eV": -0.15}, "PBEsol": {"guest_Hirshfeld_moment_muB": 0.0}, "RPBE": {"guest_Hirshfeld_moment_muB": 0.0}}, {"form": "in place of Rh, 3.3 Å from the plane", "such_places_per_nm2": 3.0, "r²SCAN": {"site_without_the_guest": {"neighbours": "12 Rh at a mean 2.71 Å", "Voronoi_volume_A3": 14.0}, "guest_to_neighbours_A": {"Rh": [2.66, 2.68, 2.69, 2.7, 2.7, 2.7, 2.71, 2.72, 2.73, 2.74, 2.76, 2.77]}, "guest_Voronoi_volume_A3": 14.1, "largest_move_of_the_host_A": 0.04, "guest_Bader_charge_e": 0.49, "guest_Hirshfeld_moment_muB": 0.0, "segregation_energy_eV": -0.12}}, {"form": "in place of Rh, 3.4 Å from the plane", "such_places_per_nm2": 3.0, "r²SCAN": {"site_without_the_guest": {"neighbours": "12 Rh at a mean 2.70 Å", "Voronoi_volume_A3": 13.9}, "guest_to_neighbours_A": {"Rh": [2.62, 2.64, 2.65, 2.69, 2.69, 2.7, 2.71, 2.72, 2.72, 2.74, 2.75, 2.81]}, "guest_Voronoi_volume_A3": 14.0, "largest_move_of_the_host_A": 0.06, "guest_Bader_charge_e": 0.49, "guest_Hirshfeld_moment_muB": 0.0, "segregation_energy_eV": -0.1}}, {"form": "in place of Rh, 3.3 Å from the plane", "such_places_per_nm2": 3.0, "r²SCAN": {"site_without_the_guest": {"neighbours": "12 Rh at a mean 2.71 Å", "Voronoi_volume_A3": 14.0}, "guest_to_neighbours_A": {"Rh": [2.67, 2.69, 2.69, 2.69, 2.72, 2.72, 2.72, 2.73, 2.74, 2.74, 2.74, 2.77]}, "guest_Voronoi_volume_A3": 14.2, "largest_move_of_the_host_A": 0.04, "guest_Bader_charge_e": 0.48, "guest_Hirshfeld_moment_muB": 0.0, "segregation_energy_eV": -0.09}}, {"form": "in place of Rh, 3.3 Å from the plane", "such_places_per_nm2": 3.0, "r²SCAN": {"site_without_the_guest": {"neighbours": "12 Rh at a mean 2.70 Å", "Voronoi_volume_A3": 13.9}, "guest_to_neighbours_A": {"Rh": [2.66, 2.68, 2.69, 2.69, 2.69, 2.69, 2.7, 2.71, 2.71, 2.71, 2.73, 2.75]}, "guest_Voronoi_volume_A3": 14.0, "largest_move_of_the_host_A": 0.04, "guest_Bader_charge_e": 0.49, "guest_Hirshfeld_moment_muB": 0.0, "segregation_energy_eV": -0.08}}, {"form": "in place of Rh, 3.4 Å from the plane (the tightest site)", "such_places_per_nm2": 1.0, "r²SCAN": {"site_without_the_guest": {"neighbours": "12 Rh at a mean 2.68 Å", "Voronoi_volume_A3": 13.7}, "guest_to_neighbours_A": {"Rh": [2.63, 2.63, 2.63, 2.67, 2.67, 2.67, 2.7, 2.7, 2.7, 2.73, 2.74, 2.74]}, "guest_Voronoi_volume_A3": 13.7, "largest_move_of_the_host_A": 0.04, "guest_Bader_charge_e": 0.49, "guest_Hirshfeld_moment_muB": 0.0, "segregation_energy_eV": -0.06}}, {"form": "in place of Rh, 1.1 Å from the plane (the roomiest site)", "such_places_per_nm2": 3.0, "r²SCAN": {"site_without_the_guest": {"neighbours": "2 Ti at a mean 2.62 Å, 9 Rh at a mean 2.71 Å and 2 N at a mean 3.71 Å", "Voronoi_volume_A3": 14.2}, "guest_to_neighbours_A": {"Rh": [2.57, 2.61, 2.63, 2.65, 2.65, 2.68, 2.7, 2.72, 2.84], "Ti": [2.68, 2.94, 3.31], "N": [3.53, 4.17, 4.4]}, "guest_Voronoi_volume_A3": 14.3, "largest_move_of_the_host_A": 0.07, "guest_Bader_charge_e": 0.18, "guest_Hirshfeld_moment_muB": 0.0, "segregation_energy_eV": 0.44}}], "lowest_form": {"segregation_energy_eV": {"r²SCAN": -0.15, "PBEsol": -0.16, "RPBE": -0.14}, "agreement": "The methods agree on the sign. In r²SCAN, PBEsol and RPBE the interface binds the guest. They span 0.02 eV, or 12% of the largest."}, "cohesion": {"method": "The cell is parted between its two materials by 13 Å of vacuum, with a dipole correction, and relaxed. The change in the work of separation is the guest's energy on the faces less that in its lowest form at the interface (Rice and Wang's measure), so a positive one strengthens it and a negative one embrittles it. This is ideal brittle parting, with no plasticity, and it matters only as far as the guest gathers there. r²SCAN relaxed 4 of the potential's forms on the faces. The two materials stay joined at the cell's second interface.", "lab_check": "This sort missed its lab check, of the sign of a guest's effect on adhesion. With the guest in the lowest form that counted on either face, r²SCAN (in some cases r²SCAN+rVV10) had the right sign in 12 of 13 cases where it lowers a measured adhesion, and in 6 of 11 where it raises one (3 of 11 before we found values on oxides' faces unsound, and stopped counting them). With the guest kept on the wire's face those were 9 of 13 and 9 of 11. Most of the measurements are loose, and a bare face can be far more reactive than a real one.", "doubts": ["Some of these results are doubtful; see the notes after them."], "with_the_guest_on_the_face_of_the_wire": {"form": "in place of Rh, in the outermost plane of the face of Rh", "r²SCAN": {"site_without_the_guest": {"neighbours": "9 Rh at a mean 2.68 Å"}, "guest_to_neighbours_A": {"Rh": [2.71, 2.71, 2.71, 2.71, 2.71, 2.71, 2.75, 2.75, 2.75]}, "largest_move_of_the_host_A": 0.03, "guest_Bader_charge_e": 0.4, "guest_Hirshfeld_moment_muB": 0.0, "change_in_work_function_eV": -0.04, "segregation_energy_eV": -0.6}, "PBEsol": {"guest_Hirshfeld_moment_muB": 0.0}, "RPBE": {"guest_Hirshfeld_moment_muB": 0.0}, "change_in_work_of_separation_eV_per_guest": {"r²SCAN": -0.45, "PBEsol": -0.52, "RPBE": -0.45}}, "with_the_guest_on_the_face_of_the_other_material": {"form": "added, 2.0 Å beyond the outermost plane of the face of TiN", "r²SCAN": {"guest_to_neighbours_A": {"Ti": [2.64, 2.64, 2.64], "N": [3.54, 3.55, 3.55]}, "largest_move_of_the_host_A": 0.03, "guest_Bader_charge_e": -0.58, "guest_Hirshfeld_moment_muB": 0.07, "change_in_work_function_eV": -0.28}, "PBEsol": {"guest_Hirshfeld_moment_muB": 0.01}, "RPBE": {"guest_Hirshfeld_moment_muB": 0.01}}, "notes_on_the_results": {"doubts": ["In r²SCAN, PBEsol and RPBE, on the faces, the cell without the guest is magnetic, and the guest can change its moments.", "The clean Rh parts more easily within itself, so this isn't where the joint would break, and its own atoms may also gain by staying on the other face."]}}, "structure": {"about": "The lowest form at the interface, relaxed in r²SCAN, in Å, from the guest outwards. The interface is normal to z.", "cell": [[10.749, 0.0, 0.0], [-5.375, 9.309, 0.0], [5.375, -3.103, 22.64]], "atoms": "Zn 0.00 0.00 0.00; Rh 2.66 0.01 -0.02; Rh 1.29 2.35 -0.04; Rh -1.34 -2.32 -0.06; Rh -1.38 2.31 -0.04; Rh 1.31 0.77 -2.22; Rh -1.28 -0.78 2.24; Rh 1.36 -2.34 -0.06; Rh -2.71 -0.01 -0.03; Rh -0.02 -1.55 -2.23; Rh -1.37 0.76 -2.23; Rh -0.02 1.55 2.28; Rh 1.40 -0.81 2.26; Rh 0.05 -3.12 2.11; Rh 2.67 -1.55 -2.22; Rh -0.04 3.09 -2.22; Rh 2.62 1.62 2.24; Rh -2.71 -1.55 -2.22; Rh -2.76 1.49 2.23; Ti 0.35 -0.10 4.37; Rh 3.95 2.34 -0.05; Rh -2.67 -3.01 2.23; Rh -0.04 4.63 -0.02; Rh 3.99 0.77 -2.22; Rh -1.42 3.81 2.24; Rh 4.01 -2.35 -0.02; Rh 2.64 3.10 -2.23; Rh -4.07 2.28 -0.06; Rh -2.72 3.08 -2.23; Rh 1.32 -0.78 -4.42; Rh 1.32 -3.89 -2.24; Rh -1.37 -3.87 -2.24; Rh 4.01 -0.82 2.28; Rh -0.03 1.54 -4.42; Rh -1.37 -0.77 -4.42; Rh -4.06 0.76 -2.23; Rh 1.30 3.95 2.25; Rh -4.09 -0.76 2.28; Rh 2.72 -3.20 2.23; Ti -1.64 2.04 4.38; Ti -2.54 -0.84 4.35; Ti 1.21 2.70 4.37; Ti -0.52 -2.96 4.37; Rh 5.33 0.00 -0.01; Rh -2.72 4.60 -0.05; Rh 2.65 1.54 -4.42; Rh -0.02 -3.11 -4.41; Rh -2.72 1.54 -4.43; Ti 2.44 -2.23 4.37; Ti 3.29 0.55 4.36; N -0.87 -1.31 5.55; N -0.03 1.54 5.59; N 2.03 -0.58 5.56; Rh 5.35 -1.56 -2.22; Rh -4.12 3.82 2.11; Rh 4.00 -3.89 -2.22; Rh 4.00 -0.79 -4.41; Rh -1.36 3.86 -4.41; Rh 1.31 3.87 -4.42; Rh 2.67 -3.12 -4.41; Rh -2.71 -3.09 -4.41; Rh -4.06 -0.78 -4.41; Rh -5.51 1.55 2.22; N -2.89 0.82 5.56; Ti -4.53 1.30 4.36; N 1.19 -3.44 5.51; Rh 5.38 -3.09 2.27; Rh -0.01 -0.01 -6.62; Rh -5.41 3.09 -2.23; N 2.87 2.24 5.55; Ti 4.12 3.36 4.36; Ti -1.26 0.34 6.75; Ti 1.70 -5.08 4.37; N -2.08 3.70 5.56; Ti 0.79 -1.79 6.74; Ti 1.63 1.08 6.76; Ti 5.35 -1.56 4.38; Rh 6.70 -2.32 -0.02; Rh -1.36 -2.30 -6.59; Rh -4.06 3.86 -4.40; Rh 1.36 -2.36 -6.59; Rh -5.40 4.65 -0.09; Rh 2.67 -0.03 -6.62; Rh 1.31 2.34 -6.62; N -1.69 -4.23 5.51; Rh -1.38 2.30 -6.62; Rh -5.42 1.54 -4.41; Rh -2.74 0.00 -6.62; N 4.09 -2.73 5.54; N 4.96 0.12 5.54; Ti -0.45 3.21 6.76; Ti -2.10 -2.52 6.75; Rh 5.35 -3.11 -4.41; Ti 4.55 -4.40 4.36; Ti 3.70 -1.07 6.76; Ti -3.32 2.50 6.74; N -4.95 2.99 5.51; N 0.39 -0.12 8.02; Rh 6.68 -3.88 -2.23; Rh 4.03 -2.35 -6.61; Rh -4.09 2.30 -6.58; Rh -4.06 -2.31 -6.61; Rh -0.01 4.66 -6.62; Rh -6.77 3.96 2.11; Ti -0.03 -4.66 6.71; Ti 2.86 -3.93 6.74; Ti 4.53 1.78 6.74; N -2.50 -0.85 8.00; N -1.68 2.02 8.02; Rh -2.69 4.62 -6.58; N -0.44 -2.99 7.98; Rh -5.43 -0.02 -6.61; N 1.21 2.74 8.02; N 2.45 -2.26 7.99; N 3.29 0.60 8.00; Rh -6.76 3.88 -4.40; Rh 0.08 -1.56 -8.87; Rh -1.34 0.75 -8.91; Rh 1.32 0.81 -8.91; N 7.00 -2.06 5.54; Rh 8.01 -4.63 -0.06; N -4.56 1.30 7.99; Ti 7.39 -3.75 4.37; Ti -0.85 -1.33 9.26; Rh -2.66 -1.51 -8.88; Ti -0.03 1.54 9.29; Rh 2.69 -1.64 -8.88; Rh -0.06 3.08 -8.91; Ti 5.75 -3.24 6.76; Ti 6.60 -0.37 6.76; Ti 2.05 -0.59 9.26; N 4.11 3.45 7.98; N 1.63 -5.14 7.98; N 6.16 -4.92 5.57; Rh -5.40 4.65 -6.54; Rh -6.79 2.31 -6.58; Ti -2.92 0.81 9.25; N 5.35 -1.56 8.00; Rh -2.77 3.00 -8.87; Rh -4.14 0.78 -8.88; Ti 1.21 -3.46 9.24; Ti 2.87 2.27 9.26; N 4.51 -4.42 8.01; Rh -1.35 5.35 -8.88; Ti 4.10 -2.75 9.24; Ti 4.95 0.12 9.24; Rh -5.40 -1.56 -8.91; N -1.24 0.32 10.49; N 0.82 -1.81 10.45; N 1.63 1.11 10.49; Rh -5.49 3.12 -8.75; Ti -4.98 2.98 9.24; N -2.08 -2.54 10.44; N -0.48 3.20 10.49; Rh -4.04 5.33 -8.75; Ti -0.90 -1.32 -11.01; Ti -0.03 1.54 -11.03; N 3.70 -1.06 10.46; Ti 2.03 -0.57 -11.00; Rh -6.82 0.79 -8.88; N -3.35 2.49 10.45; Ti 3.27 -5.62 9.26; Ti -2.88 0.82 -11.00; N -0.03 -4.66 10.41; Rh -8.09 4.69 -6.59; N 2.84 -3.95 10.44; N 7.41 -3.72 8.00; N 4.53 1.80 10.44; Ti 7.83 -5.39 6.74; Ti 7.00 -2.05 9.24; Ti -2.07 3.73 -11.01; Ti -3.78 -2.05 -11.01; Ti 0.77 4.38 -11.00; Ti 4.11 -2.71 -11.01; Ti 6.16 -4.90 9.25; Rh -6.68 5.49 -8.75; N 5.74 -3.24 10.46; N 6.60 -0.38 10.46; Ti -4.90 2.94 -11.00; Ti -5.78 0.09 -11.01; Rh -8.14 3.19 -8.87; Ti -4.18 5.93 -11.00; Ti 9.07 -4.19 9.24; Ti -7.86 2.22 -11.01; Rh -9.38 5.49 -8.88; Ti -7.13 5.07 -11.00; N 7.83 -5.36 10.45"}, "run_times": ["relaxations with the learned potential PET-MAD, which propose the guest's sites, 3 runs (108 to 187 atoms): 60 to 245 s each on 16 vCPUs (AMD EPYC, Intel Xeon).", "r²SCAN relaxation, 3 runs (108 to 109 atoms): 135 to 390 s each on 8 vCPUs (AMD EPYC, Intel Xeon).", "r²SCAN single point, with a search for lower electronic states, in the DFT code, 3 runs (108 to 187 atoms): 35 to 129 s each on one H200.", "r²SCAN single point, with a search for lower electronic states, in the DFT code, 7 runs (108 to 187 atoms): 315 to 8,417 s each on 16 vCPUs (AMD EPYC, Intel Xeon).", "PBEsol stresses of the perfect crystal, for its lattice, in the DFT code (1 atoms): 6 s on 16 vCPUs (AMD EPYC).", "PBEsol single point, with a search for lower electronic states, in the DFT code (108 atoms): 144 s on 16 vCPUs (AMD EPYC).", "PBEsol single point, with a search for lower electronic states, in the DFT code, 5 runs (108 to 188 atoms): 25 to 138 s each on one H100.", "RPBE stresses of the perfect crystal, for its lattice, in the DFT code (1 atoms): 5 s on 16 vCPUs (AMD EPYC).", "RPBE single point, with a search for lower electronic states, in the DFT code (108 atoms): 782 s on 16 vCPUs (Intel Xeon).", "RPBE single point, with a search for lower electronic states, in the DFT code, 2 runs (108 to 187 atoms): 24 to 74 s each on one H200.", "r²SCAN relaxation (187 atoms): 13 s on one H200.", "r²SCAN relaxation, 8 runs (187 atoms): 205 to 982 s each on 16 vCPUs (AMD EPYC, Intel Xeon).", "r²SCAN single point, with a search for lower electronic states, in the DFT code, in which at least one calculation stopped for want of memory: 331 s on 16 vCPUs (Intel Xeon).", "r²SCAN single point, with a search for lower electronic states, in the DFT code (187 atoms): 3,374 s on 32 vCPUs (Intel Xeon).", "PBEsol single point, with a search for lower electronic states, in the DFT code, 2 runs (187 atoms): 68 to 77 s each on one H200.", "RPBE single point, with a search for lower electronic states, in the DFT code, 5 runs (187 to 188 atoms): 49 to 139 s each on one H100.", "r²SCAN relaxation, 6 runs (187 to 188 atoms): 53 to 73 s each on one H100.", "r²SCAN single point, with a search for lower electronic states, in the DFT code, 3 runs (187 to 188 atoms): 88 to 96 s each on one H100."]}